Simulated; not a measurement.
{"formula": "CdSnGeAsP", "space_group": "P1", "property": "relaxed structure and formation energy", "method": {"name": "r²SCAN", "program": "dft", "known_error": "On compounds other than oxides and halides in our tests, it missed measured formation enthalpies by 0.06 eV per atom and volumes by 1.6% on average. Its competing phases and elements may have used one too. Put on one zero, their energies agreed within 0.13 meV per atom in nine of ten, but about one magnetic run in fifty ended in another state."}, "notes": ["A learned potential took the relaxation's first steps, and DFT finished it. No distortion of lower symmetry was looked for, except any that an order of spins or orbitals brings, so the crystal may be unstable against one.", "The values with spin–orbit coupling rest on a further run, with no atom moved. All the others leave it out.", "The hull is built from a list of measured and predicted phases of these elements, in the same method. Most of those were relaxed by a learned potential and then loosely by DFT, which in a few left the potential's cell as it was.", "Our list of phases has no other structure of this formula, so none was compared.", "r²SCAN puts grey tin, the reference for Sn, about 0.1 eV per atom too far below white tin, the metal (against the real difference in Mehl et al., arXiv:2010.07168). So a metal's formation energy can be about 0.1 eV too high for each Sn atom, as our fit to measured intermetallics also finds, with a wide scatter. That changes its energy above the hull only where elemental Sn is a competing phase."], "caution": "Some of these results are doubtful; see the notes after them.", "structure": {"cell": {"a": 3.906, "b": 5.083, "c": 6.59, "alpha": 112.63, "beta": 90.16, "gamma": 91.12}, "sites": [["Cd", "1a", 0, 0, 0], ["Sn", "1a", 0.7587, 0.5155, 0.3243], ["Ge", "1a", 0.255, 0.2262, 0.7184], ["As", "1a", 0.2666, 0.8696, 0.3354], ["P", "1a", 0.7656, 0.5148, 0.7161]], "relaxed_in": "r²SCAN", "before_relaxation": {"source": "a calculated one from the Alexandria database", "space_group": "P1", "cell": {"a": 3.948, "b": 5.128, "c": 6.641, "alpha": 112.52, "beta": 90.3, "gamma": 91.35}, "sites": [["Cd", "1a", 0, 0, 0], ["Sn", "1a", 0.7622, 0.5178, 0.3225], ["Ge", "1a", 0.2594, 0.2323, 0.7214], ["As", "1a", 0.2719, 0.8747, 0.3356], ["P", "1a", 0.7712, 0.5174, 0.7152]]}}, "values": {"formation_energy_eV_per_atom": -0.053, "energy_above_hull_meV_per_atom": 99, "cohesive_energy_eV_per_atom": 2.95, "band_gap_eV": 0.0, "states_at_fermi_level_per_eV_per_atom": 0.04, "unenhanced_sommerfeld_coefficient_mJ_per_K2_per_mol_of_atoms": 0.08, "density_g_per_cm3": 5.63, "volume_Å3_per_atom": 24.14, "magnetic_order": "none", "formation_energy_with_spin_orbit_eV_per_atom": -0.052, "band_gap_with_spin_orbit_eV": 0.0, "states_at_fermi_level_with_spin_orbit_per_eV_per_atom": 0.04, "dimensions_of_bonding": 3, "is_polar": true, "nearest_neighbours_Å": {"Ge–P": 2.44, "Ge–As": 2.48, "Sn–P": 2.58, "Cd–P": 2.6}, "neighbours": {"Cd": "1 P at 2.60 Å, 1 Ge at 2.71 Å, 1 As at 2.75 Å and 1 Sn at 2.85 Å [1 more As at 3.82 Å]", "Sn": "1 P at 2.58 Å, 2 As at 2.63 and 2.64 Å and 1 Cd at 2.85 Å [SnPAs₂, with angles of 96, 103 and 104°]", "Ge": "2 P at 2.44 and 2.46 Å, 1 As at 2.48 Å and 1 Cd at 2.71 Å [GeP₂As, with angles of 100, 103 and 106°]", "As": "1 Ge at 2.48 Å, 2 Sn at 2.63 and 2.64 Å and 1 Cd at 2.75 Å", "P": "2 Ge at 2.44 and 2.46 Å, 1 Sn at 2.58 Å and 1 Cd at 2.60 Å"}, "shortest_distances_of_other_pairs_Å": {"Cd–Cd": 3.91, "Sn–Sn": 3.91, "Ge–Ge": 3.91, "Sn–Ge": 3.95}, "lowest_mixture_of_other_formulas": [{"formula": "CdSnAs2", "space_group": "I-42d", "share_of_atoms": 0.4, "formation_energy_eV_per_atom": -0.201, "structure_is_from": "the Materials Project"}, {"formula": "CdSnP2", "space_group": "I-42d", "share_of_atoms": 0.4, "formation_energy_eV_per_atom": -0.179, "structure_is_from": "the Materials Project"}, {"formula": "Ge", "share_of_atoms": 0.2}], "energy_above_that_mixture_meV_per_atom": 99}, "notes_on_the_results": {"notes": ["The states at the Fermi level are averaged over about 0.1 eV. Its bands overlap so little that this average may be what gives it most of them, so they and the Sommerfeld coefficient are only rough.", "Through its 2 As and 1 P, Sn shares corners with 2 Sn (Sn–As–Sn 96°) and 4 Ge. Through its 1 As and 2 P, Ge shares corners with 4 Sn and 2 Ge (Ge–P–Ge 106°). That count leaves out Cd.", "The formation energy is relative to hcp Cd, grey Sn, diamond Ge, black As (not its usual form) and black P (measured enthalpies usually start from red P or else from white P, which lies higher).", "No moments survive from a start with parallel spins.", "It has no gap, as the valence and conduction bands overlap, by at least 0.13 eV.", "With spin–orbit coupling it has no gap, as the valence and conduction bands overlap by at least 0.14 eV. Without it there is none, as they overlap by at least 0.13 eV. The two overlaps come from different k-points, so a change in them needn't all be the coupling's.", "Its bands, in r²SCAN, touch or overlap only slightly, and that functional can close a real gap."]}, "run_times": {"relaxation_and_ground_state": ["The learned potential PET-MAD, first guess at the structure, which DFT may not use (5 atoms): 10 s on 4 vCPUs (Intel Xeon).", "r²SCAN single point, 3 runs (5 atoms): from 7 s (72 k-points, spin-polarised) to 45 s (300 k-points, spin-polarised, light settings) on 4 vCPUs, summing to 75 s.", "r²SCAN single point (5 atoms, 756 k-points): 12 s on 16 vCPUs (AMD EPYC).", "r²SCAN relaxation (5 atoms, 350 k-points, 8 steps): 5 s on one H100 GPU.", "r²SCAN single point with band energies, 2 runs (5 atoms, 350 k-points): 25 s (bands at 22 k-points) and 80 s (bands at 1,014 k-points) on 4 vCPUs (Intel Xeon).", "r²SCAN single point with density of states (5 atoms, 160 k-points, 1,280-point k-mesh for the density of states): 38 s on 4 vCPUs (AMD EPYC 9R45).", "r²SCAN+SOC single point with density of states (5 atoms, 160 k-points, 1,280-point k-mesh for the density of states): 69 s on 16 vCPUs (AMD EPYC).", "r²SCAN+SOC single point with band energies (5 atoms, 160 k-points, bands at 16 k-points): 52 s on 4 vCPUs (Intel Xeon 6975P-C).", "Together these used 40 vCPU-minutes and 5 s of an H100."]}}